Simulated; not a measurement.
{"formula": "C13H11ClN2OPt", "space_group": "P-1", "property": "effective masses", "method": {"name": "r²SCAN+rVV10 without spin–orbit coupling or phonons, as the bare bands' conductivity masses, averaged over each edge's carriers at 300 K", "program": "The DFT code and BoltzTraP2 26.3.1"}, "notes": ["A carrier's mass is the harmonic mean over directions.", "The distance to the next band is the least at one k-point, among the states within 0.1 eV of the edge.", "A density-of-states mass gives the effective density of states at 300 K, and can lie under the conductivity mass where a band isn't parabolic.", "Coordinates of k are in the reciprocal axes of the conventional cell."], "caution": "The crystal's structure or ground state is in some doubt; see the notes after the results.", "structure": {"cell": {"a": 7.055, "b": 8.403, "c": 10.127, "alpha": 83.53, "beta": 73.94, "gamma": 85.35}, "sites": [["N", "2i", 0.1209, 0.3828, 0.1777], ["N", "2i", 0.2819, 0.5376, 0.944], ["H", "2i", 0.0138, 0.3812, 0.3883], ["H", "2i", 0.0191, 0.0572, 0.7847], ["H", "2i", 0.0891, 0.8997, 0.5784], ["H", "2i", 0.1385, 0.0793, -0.0169], ["H", "2i", 0.2845, 0.3375, 0.8365], ["H", "2i", 0.274, 0.3718, 0.5502], ["H", "2i", 0.2865, 0.1626, 0.5919], ["H", "2i", 0.3672, 0.0009, 0.4043], ["H", "2i", 0.431, 0.5226, 0.6648], ["H", "2i", 0.488, 0.2759, 0.5897], ["H", "2i", 0.5129, 0.0327, 0.8439], ["Pt", "2i", 0.2179, 0.6051, 0.1288], ["C", "2i", 0.0152, 0.0677, 0.2041], ["C", "2i", 0.0353, 0.3107, 0.3016], ["C", "2i", 0.0209, 0.8468, 0.6816], ["C", "2i", 0.1039, 0.1428, 0.0746], ["C", "2i", 0.1546, 0.3005, 0.0627], ["C", "2i", 0.2459, 0.3902, 0.934], ["C", "2i", 0.3734, 0.6549, 0.843], ["C", "2i", 0.3728, 0.264, 0.5384], ["C", "2i", 0.3956, 0.7985, 0.8976], ["C", "2i", 0.4447, 0.6356, 0.7026], ["C", "2i", 0.4428, 0.0979, 0.3347], ["C", "2i", 0.4606, 0.2413, 0.3884], ["C", "2i", 0.4877, 0.9236, 0.8044], ["O", "2i", 0.3347, 0.8124, 0.0323], ["Cl", "2i", 0.1661, 0.6861, 0.3466]], "relaxed_in": "r²SCAN+rVV10", "starting_structure": "a measured one from the Crystallography Open Database"}, "values": {"electron_mass_mₑ": 4.1, "electron_masses_by_direction_mₑ": {"at 10° from the normal to the bc plane": 2.3, "at 15° from [01−1]": 4.2, "at 22° from b": 20}, "electron_density_of_states_mass_mₑ": 4.0, "effective_density_of_conduction_states_at_300_K_per_cm3": 2e+20, "conduction_bottom_at": "zone-boundary point k = (0, 0.5, 0)", "distance_to_the_next_conduction_band_eV": 0.37, "hole_mass_mₑ": 8.9, "hole_masses_by_direction_mₑ": {"at 7° from the normal to the bc plane": 6.3, "at 3° from c": 7.3, "at 3° from the normal to the ac plane": 24}, "hole_density_of_states_mass_mₑ": 7.4, "effective_density_of_valence_states_at_300_K_per_cm3": 5e+20, "valence_top_at": "zone-boundary point k = (0, 0.5, 0)", "distance_to_the_next_valence_band_eV": 0.05}, "ground_state": {"method": "r²SCAN+rVV10", "program": "dft", "energy_above_hull_meV_per_atom": 228, "magnetic_order": "none"}, "notes_on_the_results": {"notes": ["The remaining notes are on the crystal's structure and ground state.", "In our tests on crystals of molecules, so narrow a gap in r²SCAN+rVV10 was typically 25 to 40% narrower than HSE06's."], "on_the_method": {"known_error": "We have no test on crystals of molecules or on bands as narrow as its electrons' and holes', whose masses depend strongly on the functional, and whose real carriers often hop as small polarons."}}, "run_times": {"this_property": ["r²SCAN+rVV10 single point with band energies, 5 runs (58 atoms, 18 k-points): from 12 s (bands at 50 k-points) to 85 s (bands at 320 k-points) on 16 vCPUs, summing to 3.7 min.", "BoltzTraP2, band interpolation and Boltzmann transport (58 atoms, 4 bands, 358 irreducible k-points): 3 s on 4 vCPUs (Intel Xeon).", "Together these used 60 vCPU-minutes."]}}